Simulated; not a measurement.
{"formula": "GaAl3P4", "space_group": "P-43m", "property": "point defect", "of": {"defect": "C on P's site"}, "method": {"name": "r²SCAN supercell at one k-point, searched from several starting structures in PBEsol, corrected for its size, and set against HSE06's band edges, with the energies of the states that are stable or nearly so from a larger supercell of 96 atoms", "program": "VASP 6.6.1, with our DFT code for the band edges and the permittivity, and pydefect 0.10.1 for the correction", "known_error": "Twenty-four acceptors' levels were 0.26 eV from measured ones on average, and mostly too deep; formation energies were 0.5 eV off for Schottky and Frenkel pairs, nearly all in halides, and a like calculation of neutral oxygen vacancies was 0.8 eV off; those tests had no larger supercell, with which 21 acceptors' error fell from 0.22 to 0.16 eV."}, "notes": ["Only the nearest neighbours are listed, so longer bonds may be left out.", "The remaining notes are on the crystal's structure and ground state.", "The gap in r²SCAN is typically 20 to 30% too narrow, by our tests."], "caution": "Some of these results are doubtful; see the notes after them.", "structure": {"cell": {"a": 5.474}, "sites": [["Ga", "1a", 0, 0, 0], ["Al", "3c", 0, 0.5, 0.5], ["P", "4e", 0.2502, 0.2502, 0.2502]], "relaxed_in": "r²SCAN", "starting_structure": "an ordered model of a disordered alloy, made by putting other elements into a structure from the Materials Project or the Crystallography Open Database and relaxing it with the learned potential PET-OMat"}, "values": {"host_band_gap_eV": 2.31, "stable_charges": [0, -1], "transition_levels": [{"charges": "0/-1", "above_valence_band_eV": 0.12, "below_conduction_band_eV": 2.19, "kind": "shallow acceptor"}], "formation_energy_with_fermi_level_at_valence_band_top_eV": {"0": 2.26, "-1": 2.38}, "formation_energy_with_fermi_level_in_mid_gap_eV": 1.22, "growth_for_these_energies": {"favours_the_defect": "most", "chemical_potentials_from_elements_at_0_K_eV": {"C": 0.0, "P": -1.05}, "in_equilibrium_with": ["elemental C", "elemental Ga", "solid AlP from the Materials Project"]}}, "ground_state": {"method": "r²SCAN", "program": "our DFT code", "energy_above_hull_meV_per_atom": 3, "magnetic_order": "none"}, "notes_on_the_results": {"notes": ["Charges from +3 to −1 were calculated, in a supercell of 48 atoms whose images lie 9.5 Å apart. There, at one mean-value k-point, away from Γ, VASP relaxed 22 defect structures with PBEsol, and then, with r²SCAN, the best at each charge that the defect held. A relaxation stops, often at its first step in the second functional, once it is predicted to gain under 4 meV more in the first or 8 meV in the second, and that gain is counted. One that runs out of steps may have up to 50 meV left. The size correction (after Kumagai and Oba) uses a static permittivity of 10.0.", "Aligned by the mean electrostatic potential, HSE06's valence-band top lies 0.30 eV below r²SCAN's, and its conduction-band bottom 0.07 eV above r²SCAN's, whose gap is 1.94 eV with the supercell's settings. Unless it is said below, a deep level stays put while those edges move, so its depth changes by that edge's shift.", "With r²SCAN, VASP also relaxed the states that are stable or nearly so in a larger supercell, of 96 atoms whose images lie 13.4 Å apart, and corrected them likewise. That changed their energies by −0.02 eV at −1. The results include those changes, while the structures and any other state's energy are the first cell's. Counting from the valence-band top, the first cell alone gave (0/−1) shallow, about 0.12 eV from the valence-band top by a hydrogen-like model.", "The level (0/−1) is shallow: no deeper state of its hole was found by a search that began in PBEsol, and a hydrogen-like model with a calculated band mass of 0.87 free-electron masses binds it by roughly 0.12 eV.", "At a charge of −1, it has 3 Al at 2.01 Å and 1 Ga at 2.04 Å, where P had 1 Ga at 2.37 Å and 3 Al at 2.37 Å.", "These energies put the crystal 3 meV per atom above its competing phases of other formulas, which is within the functional's error, so it is taken as level with them, which narrows the chemical potentials' range or fixes them.", "With the Fermi level at the valence-band top, the formation energy is 3.54 eV at a charge of +3, 3.25 eV at +2 and 3.15 eV at +1. By these runs those charges are never stable, and in a larger cell the defect may not keep them."]}, "run_times": {"this_property": ["Our DFT code, r²SCAN single point (8 atoms, 54 k-points): 3 s on 4 vCPUs (AMD EPYC 9R45).", "Our DFT code, HSE06 single point with band energies (8 atoms, 54 k-points, bands at 1 k-point): 11 s on 16 vCPUs (AMD EPYC).", "Our DFT code, r²SCAN single point with band energies (8 atoms, 108 k-points, bands at 4 k-points): 4 s on 4 vCPUs (AMD EPYC).", "Our DFT code, r²SCAN DFPT Γ-point phonons, permittivity and Born charges with their ground state (8 atoms, 5×5×5 k-mesh, 5×5×5 k-mesh for the density and further k-points of its own for the field's response): 39 s on 4 vCPUs (Intel Xeon 6975P-C).", "pydefect, finite-size charge corrections, 24 runs: 2 to 3 s each on 4 vCPUs, summing to 50 s.", "Its runs, timed or not, include those on the perfect crystal, and any on an element, but not those behind its hull of competing phases."]}}